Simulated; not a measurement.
{"formula": "Sr4In3Si", "space_group": "Pmm2", "property": "electric field gradients and quadrupole couplings", "method": {"name": "r²SCAN", "program": "dft", "known_error": "These runs use the DFT code's usual PAW data, as the ground state did."}, "notes": ["The gradients are for atoms at rest. Vzz is the tensor's principal value of largest size. A coupling is the size of eQVzz/h, for the isotope's tabulated quadrupole moment Q (Stone, IAEA, INDC(NDS)-0833, 2021). A site's number counts its element's sites in the structure's order.", "Spin–orbit coupling is left out, which can move the gradients at and beside In. In our tests it moved some heavy elements' by next to nothing, and Bi's in Bi₂Se₃ by over half.", "The gradients are those of the magnetic state, whose order, uneven filling of the orbitals or slight distortion can give a site a gradient or an asymmetry that the structure's symmetry forbids. Where it makes a site's atoms differ, the largest is given. An NQR line leaves out the hyperfine field of that order, which would split it."], "caution": "Some of these results are doubtful; see the notes after them.", "values": {"sites": {"Sr1": {"Vzz_1e21_V_per_m2": 1.16, "asymmetry": 0.01, "isotope": "87Sr", "quadrupole_coupling_size_MHz": 8.58, "highest_NQR_line_MHz": 1.43}, "Sr2": {"Vzz_1e21_V_per_m2": -0.65, "asymmetry": 0.92, "isotope": "87Sr", "quadrupole_coupling_size_MHz": 4.83, "highest_NQR_line_MHz": 0.747}, "Sr3": {"Vzz_1e21_V_per_m2": 2.27, "asymmetry": 0.6, "isotope": "87Sr", "quadrupole_coupling_size_MHz": 16.8, "highest_NQR_line_MHz": 2.71}, "Sr4": {"Vzz_1e21_V_per_m2": -1.63, "asymmetry": 0.48, "isotope": "87Sr", "quadrupole_coupling_size_MHz": 12.0, "highest_NQR_line_MHz": 1.97}, "In1": {"Vzz_1e21_V_per_m2": 14.3, "asymmetry": 0.35, "Vzz_axis": "along b", "isotope": "115In", "quadrupole_coupling_size_MHz": 267, "highest_NQR_line_MHz": 44.1}, "In2": {"Vzz_1e21_V_per_m2": -3.65, "asymmetry": 0.86, "Vzz_axis": "along c", "isotope": "115In", "quadrupole_coupling_size_MHz": 68.2, "highest_NQR_line_MHz": 10.7}, "In3": {"Vzz_1e21_V_per_m2": 14.0, "asymmetry": 0.22, "Vzz_axis": "along b", "isotope": "115In", "quadrupole_coupling_size_MHz": 261, "highest_NQR_line_MHz": 43.4}, "Si": {"Vzz_1e21_V_per_m2": 2.72, "asymmetry": 0.88}}}, "structure": {"cell": {"a": 4.643, "b": 4.738, "c": 12.385}, "sites": [["Sr", "1a", 0, 0, 0], ["Sr", "1b", 0, 0.5, 0.4895], ["Sr", "1c", 0.5, 0, 0.2657], ["Sr", "1d", 0.5, 0.5, 0.7917], ["In", "1a", 0, 0, 0.7111], ["In", "1b", 0, 0.5, 0.1991], ["In", "1c", 0.5, 0, 0.5639], ["Si", "1d", 0.5, 0.5, 0.0663]], "relaxed_in": "r²SCAN", "starting_structure": "a guess, made by putting other elements into a known structure and scaling its cell"}, "ground_state": {"method": "r²SCAN", "program": "dft", "energy_above_hull_meV_per_atom": 27, "magnetic_order": "antiferromagnetic"}, "notes_on_the_results": {"notes": ["By Löwdin's projections in the DFT code, In1's p orbital along the axis of Vzz holds 0.72 electrons, and the two across it 0.83 each on average; In2's p orbital along the axis of Vzz holds 0.82 electrons, and the two across it 0.74 each on average; In3's p orbital along the axis of Vzz holds 0.72 electrons, and the two across it 0.82 each on average. These counts move charge from anions to cations, so they compare only between sites with like neighbours, and to about 0.03 electron. In our tests an imbalance of under 0.2 electron followed the gradient poorly.", "At Sr1, Sr2, Sr3, Sr4 and Si, a coarser mesh of k-points may change the gradient by up to a quarter, or by 0.04 × 10²¹ V/m² where it is small.", "Where the asymmetry is near 1, Vzz's sign and axis say little.", "The remaining notes are on the crystal's structure and ground state.", "Only some starts reach its moments, and DFT often gives such a metal moments that the real one lacks, so this one's may not be real."]}, "run_times": {"this_property": ["r²SCAN single point with electric field gradients (16 atoms, 360 k-points, spin-polarised): 62 s on 16 vCPUs (Intel Xeon).", "r²SCAN single point with electric field gradients on a coarser k-mesh as a check (16 atoms, 168 k-points, spin-polarised): 2.6 min on 4 vCPUs (Intel Xeon).", "r²SCAN single point, 2 runs (16 atoms, 168 k-points, spin-polarised): 92 to 98 s each on 16 vCPUs (AMD EPYC).", "Together these used 78 vCPU-minutes."]}}